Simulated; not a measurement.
{"formula": "Ni5GeSe2", "space_group": "I4/mmm", "property": "magnetic ground state among collinear orders", "method": {"name": "r²SCAN+rVV10", "program": "dft", "known_error": "On metals of V to Ni other than oxides and halides in our tests, it told rightly whether a magnet has a net moment or is an antiferromagnet in 82 of 96, made strong magnets' net moments 14% too large on average, and gave moments to 13 of 22 that have no magnetic order. Its competing phases and elements may have used any of our builds. Put on one zero, their energies agreed within 0.13 meV per atom in nine of ten, but about one magnetic run in fifty ended in another state."}, "notes": ["The moments are spins alone, and a site's is that within a sphere whose radius is about 0.4 of its atom's shortest bond.", "A label such as Ni2 counts that element's sites, in the structure's order.", "Plain r²SCAN's moments in the antiferromagnetic metals that we tested were about right where the measured ones are large, but 1 to 2 μB too high where those are about 2 μB or less. Plain r²SCAN also gives moments, small or large, to many metals that have no magnetic order."], "caution": "Some of these results are doubtful; see the notes after them.", "values": {"magnetic_order": "antiferromagnetic", "kind_of_order_is_decided_in_this_method": true, "net_moment_μB_per_formula_unit": 0.0, "site_moments_μB": {"Ni2": [0.27, -0.27], "Se": [0.04, -0.04]}, "list_of_orders": [{"order": "the ground state's order (spins opposed in all of the Ni2–Ni2 pairs at 3.44 Å and all at 5.51 Å)", "energy_meV_per_magnetic_atom": -5.7}, {"order": "spins opposed in all of the Ni2–Ni2 pairs at 3.44 Å and none at 5.51 Å", "energy_meV_per_magnetic_atom": -3.6}, {"order": "spins opposed in none of the Ni2–Ni2 pairs at 3.44 Å and all at 5.51 Å", "energy_meV_per_magnetic_atom": -1.5}, {"order": "no moments", "energy_meV_per_magnetic_atom": -0.9}, {"order": "parallel spins (0.2 μB on Ni)", "energy_meV_per_magnetic_atom": 0}]}, "structure": {"cell": {"a": 3.576, "c": 17.91}, "sites": [["Ni", "2a", 0, 0, 0], ["Ni", "8g", 0, 0.5, 0.0963], ["Ge", "2b", 0, 0, 0.5], ["Se", "4e", 0, 0, 0.1785]], "relaxed_in": "r²SCAN+rVV10", "starting_structure": "a calculated one from the Open Quantum Materials Database"}, "ground_state": {"method": "r²SCAN+rVV10", "program": "dft", "energy_above_hull_meV_per_atom": 0}, "notes_on_the_results": {"notes": ["By their coarse meshes of k-points, the list's energies can be several meV off.", "Spins are parallel out to 2.53 Å, and opposed in all of the Ni2–Ni2 pairs at 3.45 Å and in none at 3.58 Å. The spins form alternating (001) layers, 3.5 to 5.5 Å apart. DFT often gives a metal weak moments that the real one lacks, so this one's may not be real.", "This is the lowest state found from 14 collinear starts. The list's distances and energies, per magnetic atom, are from rougher runs with fewer k-points, on the structure relaxed from parallel spins. With the two compared states relaxed and with the full k-points, this state lies 4.3 meV per magnetic atom below parallel spins. The atoms that count as magnetic here are 4/5 of the Ni."]}}